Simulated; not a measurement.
{"formula": "BaCaCuGeSi2", "space_group": "Fmmm", "property": "electric field gradients and quadrupole couplings", "method": {"name": "r²SCAN", "program": "dft", "known_error": "In our tests on 74 crystals, 83 quadrupole couplings of various elements lay typically 10% from the measured ones, and within 25% four times in five, though small ones can be far off."}, "notes": ["The gradients are for atoms at rest. Vzz is the tensor's principal value of largest size. A coupling is the size of eQVzz/h, for the isotope's tabulated quadrupole moment Q (Stone, IAEA, INDC(NDS)-0833, 2021)."], "caution": "Some of these results are doubtful; see the notes after them.", "structure": {"cell": {"a": 8.249, "b": 9.362, "c": 14.516}, "sites": [["Ba", "8f", 0.25, 0.25, 0.25], ["Ca", "8h", 0, 0.2417, 0], ["Cu", "8i", 0, 0, 0.3405], ["Ge", "8i", 0, 0, 0.1623], ["Si", "16n", 0.2414, 0, 0.4201]], "relaxed_in": "r²SCAN", "starting_structure": "a calculated one from the Open Quantum Materials Database"}, "values": {"sites": {"Ba": {"Vzz_1e21_V_per_m2": 5.25, "asymmetry": 0.43, "isotope": "137Ba", "quadrupole_coupling_size_MHz": 29.9, "highest_NQR_line_MHz": 15.4}, "Ca": {"Vzz_1e21_V_per_m2": 0.58, "asymmetry": 0.33, "isotope": "43Ca", "quadrupole_coupling_size_MHz": 0.574, "highest_NQR_line_MHz": 0.122}, "Cu": {"Vzz_1e21_V_per_m2": 5.22, "asymmetry": 0.58, "Vzz_axis": "along b", "isotope": "63Cu", "quadrupole_coupling_size_MHz": 27.8, "highest_NQR_line_MHz": 14.6}, "Ge": {"Vzz_1e21_V_per_m2": -5.67, "asymmetry": 0.8, "isotope": "73Ge", "quadrupole_coupling_size_MHz": 26.9, "highest_NQR_line_MHz": 4.24}, "Si": {"Vzz_1e21_V_per_m2": -2.59, "asymmetry": 0.48}}}, "ground_state": {"method": "r²SCAN", "program": "dft", "energy_above_hull_meV_per_atom": 52, "magnetic_order": "none"}, "notes_on_the_results": {"notes": ["By Löwdin's projections, Cu's d orbitals hold 9.73 electrons, and dxy + dx²−y² − (dxz + dyz)/2 − dz² is −0.05, with z along the axis of Vzz. These counts move charge from anions to cations, so they compare only between sites with like neighbours, and to about 0.03 electron. A positive imbalance makes Vzz more positive, but uneven p orbitals, which aren't counted, often outweigh it.", "At Ba, Ca, Ge and Si, a coarser mesh of k-points may change the gradient by up to a quarter, or by 0.04 × 10²¹ V/m² where it is small.", "Where the asymmetry is near 1, Vzz's sign and axis say little."]}, "run_times": {"this_property": ["r²SCAN single point with electric field gradients, 2 runs (12 atoms): 13 s (360 k-points) and 22 s (720 k-points) on 16 vCPUs (AMD EPYC).", "r²SCAN single point (12 atoms, 360 k-points): 14 s on 16 vCPUs (AMD EPYC).", "Together these used 13 vCPU-minutes."]}}